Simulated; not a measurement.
{"formula": "Ca2Rh4ZnGa3", "space_group": "P-4m2", "property": "surface energy and work function", "of": {"face": "(1 0 0)", "terminations": ["CaRh2Ga2, with CaRh2ZnGa at 2.14 Å beneath it as cut", "CaRh2ZnGa, with CaRh2Ga2 at 2.14 Å beneath it as cut"]}, "method": {"name": "r²SCAN on a slab", "program": "dft", "known_error": "In our r²SCAN tests, work functions were 0.2 eV too low on average and up to 0.7 (37 faces of 16 crystals), and five elements' mean surface energies within 21% of measurement; compounds' are untested."}, "notes": ["The surface stress is rough: in our test on one face of a metal, it went from 0.8 to 1.9 N/m with the mesh and the thickness.", "The cut breaks 14.3 Ca–Rh (3.19 to 3.29 Å), 11.9 Ca–Ga (3.23 to 3.33 Å), 7.1 Rh–Ga (2.46 to 2.47 Å), 4.8 Rh–Rh (3.02 Å), 4.8 Zn–Ga (3.02 Å), 2.4 Ca–Zn (3.33 Å) and 2.4 Rh–Zn (2.47 Å) bonds per nm², for the two new faces together.", "The slab's two sides differ, so its energy and stress are their means, and any pair of numbers is in the order of the terminations.", "The slab is bare and stoichiometric. A learned potential (PET-OMat) chose its cut and starting positions, from which r²SCAN relaxed it, with its middle held. A reconstruction may have been missed, and no other thickness was tried."], "values": {"mean_surface_energy_J_per_m2": 1.37, "work_function_eV": [4.07, 3.99], "mean_tensile_surface_stress_averaged_over_directions_N_per_m": 0.8, "outer_atoms_move_out_from_slab_middle_A": [{"Ca": -0.21, "Rh": {"least": -0.18, "greatest": 0.07}, "Ga": 0.01}, {"Ca": -0.17, "Rh": -0.18, "Zn": 0.2, "Ga": -0.01}]}, "structure": {"cell": {"a": 4.272, "c": 9.841}, "sites": [["Ca", "2g", 0, 0.5, 0.2407], ["Rh", "1a", 0, 0, 0], ["Rh", "1b", 0.5, 0.5, 0], ["Rh", "2g", 0, 0.5, 0.6265], ["Zn", "1c", 0.5, 0.5, 0.5], ["Ga", "1d", 0, 0, 0.5], ["Ga", "2g", 0, 0.5, 0.8755]], "relaxed_in": "r²SCAN", "starting_structure": "a calculated one from the Alexandria database", "slab": {"atoms": 30, "thickness_A": 12.8, "surface_cell": {"a": 4.27, "b": 9.84, "gamma": 90.0}}}, "ground_state": {"method": "r²SCAN", "program": "dft", "energy_above_hull_meV_per_atom": 28, "magnetic_order": "none"}, "run_times": {"this_property": ["The learned potential PET-OMat, first guess at the structure, which DFT may not use (10 atoms): 9 s on 4 vCPUs (AMD EPYC).", "The learned potential PET-OMat, screening and relaxations of candidate slabs, 3 runs (at most 112 atoms): from 39 s (1 face) to 7.3 min (13 faces) on 16 vCPUs (AMD EPYC), summing to 9.1 min.", "r²SCAN relaxation in a fixed cell, 5 runs (cell with vacuum): from 54 s (30 atoms, 36 k-points, 4 steps) to 2.6 min (60 atoms, 20 k-points, 5 steps) on 16 vCPUs, summing to 7.6 min.", "r²SCAN single point, 10 runs: from 19 s (10 atoms, 1,183 k-points) to 2.1 min (60 atoms, 42 k-points, cell with vacuum) on 16 vCPUs, summing to 9.1 min.", "Together these used 6.9 vCPU-hours.", "These runs were for 5 cuts of its faces together."]}}